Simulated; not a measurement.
{"formula": "Y2MgAu4In", "space_group": "P4/mmm", "property": "electric field gradients and quadrupole couplings", "method": {"name": "r²SCAN", "program": "dft", "known_error": "These runs use's own PAW data, which differ from the ground state's."}, "notes": ["The gradients are for atoms at rest. Vzz is the tensor's principal value of largest size. A coupling is the size of eQVzz/h, for the isotope's tabulated quadrupole moment Q (Stone, IAEA, INDC(NDS)-0833, 2021). A site's number counts its element's sites in the structure's order.", "Spin–orbit coupling is left out, which can move the gradients at and beside Au and In. In our tests it moved some heavy elements' by next to nothing, and Bi's in Bi₂Se₃ by over half."], "caution": "Some of these results are doubtful; see the notes after them.", "values": {"sites": {"Y1": {"Vzz_1e21_V_per_m2": -1.7, "asymmetry": 0.0}, "Y2": {"Vzz_1e21_V_per_m2": 2.19, "asymmetry": 0.0}, "Mg": {"Vzz_1e21_V_per_m2": -0.04}, "Au": {"Vzz_1e21_V_per_m2": 1.11, "asymmetry": 0.33, "Vzz_axis": "at right angles to c", "isotope": "197Au", "quadrupole_coupling_size_MHz": 14.7, "highest_NQR_line_MHz": 7.48}, "In": {"Vzz_1e21_V_per_m2": 1.23, "asymmetry": 0.0, "isotope": "115In", "quadrupole_coupling_size_MHz": 22.9, "highest_NQR_line_MHz": 3.82}}}, "structure": {"cell": {"a": 4.893, "c": 6.94}, "sites": [["Y", "1a", 0, 0, 0], ["Y", "1d", 0.5, 0.5, 0.5], ["Mg", "1b", 0, 0, 0.5], ["Au", "4i", 0, 0.5, 0.2595], ["In", "1c", 0.5, 0.5, 0]], "relaxed_in": "r²SCAN", "starting_structure": "a calculated one from the Open Quantum Materials Database"}, "ground_state": {"method": "r²SCAN", "program": "dft", "energy_above_hull_meV_per_atom": 28, "magnetic_order": "none"}, "notes_on_the_results": {"notes": ["At Au, a coarser mesh of k-points changes the gradient by 20%.", "By Löwdin's projections in the DFT code, Au's d orbitals hold 9.66 electrons, and dxy + dx²−y² − (dxz + dyz)/2 − dz² is −0.02, with z along the axis of Vzz. These counts move charge from anions to cations, so they compare only between sites with like neighbours, and to about 0.03 electron. A positive imbalance makes Vzz more positive, but uneven p orbitals, which aren't counted, often outweigh it.", "The gradient at Au is less sure than the known error says. Those of linear gold(I) were 11 to 38% too small, and those of square-planar gold(III) up to 1.9 mm/s off, most of all where the measured one is near zero.", "At Y1, Y2, Mg and In, a coarser mesh of k-points may change the gradient by up to a quarter, or by 0.04 × 10²¹ V/m² where it is small.", "At Mg the asymmetry comes out as 0.00, and 25Mg's coupling and highest NQR line as 0.188 and 0.057 MHz. Only Vzz is given as a value, and it shows only that the gradient is near zero, since in a metal so small a one may be mostly the k-mesh's noise."]}, "run_times": {"this_property": ["r²SCAN single point with electric field gradients (8 atoms, 2,304 k-points): 2.1 min on 4 vCPUs (Intel Xeon).", "r²SCAN single point with electric field gradients on a coarser k-mesh as a check (8 atoms, 1,134 k-points): 53 s on 4 vCPUs (Intel Xeon).", "r²SCAN single point (8 atoms, 490 k-points): 18 s on 4 vCPUs (AMD EPYC).", "Together these used 13 vCPU-minutes."]}}